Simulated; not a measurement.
{"formula": "K2CaI2Cl2", "space_group": "I4/mmm", "property": "refractive index and optical absorption", "method": {"name": "r²SCAN with spin–orbit coupling, by independent particles, with the shift that would give HSE06's gap without the coupling, and without excitons, local fields or phonons", "program": "dft", "known_error": "In our tests it missed 15 measured gaps of compounds of Tl, Pb or Bi by 0.4 eV on average, mostly too low, and eight refractive indices were 4% too high."}, "notes": ["Each transition is smeared by 0.1 eV, which limits how well an onset is placed.", "The onsets rest on HSE06's gap, which is too narrow in such halides, and leave out excitons, which lower a real edge and so take back part of that error. In our tests on five, that gap lay from 1.5 eV under the measured edge of absorption to 0.3 above it.", "The remaining notes are on the crystal's structure and ground state.", "The gap of a halide in r²SCAN+rVV10 is typically 25 to 35% too narrow, by our tests.", "With spin–orbit coupling a gap in r²SCAN+rVV10 is usually too narrow, so it needn't be nearer the real one than the gap without."], "values": {"refractive_index_at_long_wavelengths": 1.74, "electronic_permittivity": 3.02, "refractive_index_at_589_nm": 1.78, "refractive_index_at_589_nm_by_polarisation": {"across c": 1.76, "along c": 1.8}, "birefringence_at_long_wavelengths": 0.037, "birefringence_at_589_nm": 0.043, "abbe_number": 28, "onset_of_direct_absorption_at_1_per_μm_eV": 4.9, "onset_above_band_gap_eV": 0.1, "onset_of_direct_absorption_at_10_per_μm_eV": 5.4, "direct_absorption_at_589_nm_per_μm": 0, "efficiency_of_an_ideal_solar_cell_0.5_μm_thick_by_direct_absorption_percent": 0.0}, "structure": {"cell": {"a": 5.276, "c": 17.894}, "sites": [["K", "4e", 0, 0, 0.3683], ["Ca", "2a", 0, 0, 0], ["I", "4e", 0, 0, 0.1726], ["Cl", "4c", 0, 0.5, 0]], "relaxed_in": "r²SCAN+rVV10", "starting_structure": "a calculated one from the Alexandria database"}, "ground_state": {"method": "r²SCAN+rVV10", "program": "dft", "energy_above_hull_meV_per_atom": 19, "magnetic_order": "none"}, "notes_on_the_results": {"notes": ["Every transition is moved up by 0.35 eV, which without the coupling would make the least direct gap 5.10 eV, as in HSE06. The coupling narrows r²SCAN's least direct gap by 0.30 eV, to 4.45 eV, which the shift makes 4.80 eV. It narrows r²SCAN's band gap by 0.30 eV, and the same change turns the 5.10 eV in HSE06 into 4.80 eV.", "Some polarisation reaches 1 per μm at 4.86 eV, and at 4.99 eV all of them do, a spread of 0.12 eV. By axis, it is first reached at 4.86 eV across c and 4.99 eV along c.", "Up to 12 eV, the mean ε₂, smoothed by 0.1 eV, has peaks of 4.6 at 7.2 eV and 3.1 at 9.9 eV.", "Without the coupling, by the same functional and shift, absorption would reach 1 per μm at 5.15 eV, which is 0.05 eV above its band gap of 5.10 eV; the spread between polarisations would be 0.18 eV; the index at 589 nm would be 1.77; the Abbe number would be 28.9; a film's efficiency would be 0.0%."]}, "run_times": {"this_property": ["r²SCAN single point, 2 runs (7 atoms): 7 s (36 k-points) and 13 s (147 k-points) on 4 vCPUs (Intel Xeon).", "r²SCAN single point with band energies, 2 runs (7 atoms, 36 k-points): 8 s (bands at 3 k-points) and 26 s (bands at 49 k-points) on 4 vCPUs (Intel Xeon).", "HSE06 single point with band energies (7 atoms, 32 k-points, bands at 2 k-points): 14 s on 16 vCPUs (Intel Xeon).", "r²SCAN+SOC single point with band energies (7 atoms, 36 k-points, with a search for the band edges over many further k-points): 8 s on 16 vCPUs (Intel Xeon).", "r²SCAN+SOC single point with independent-particle optics (7 atoms, 75 k-points, 9,375-point k-mesh for the optics, 172 bands): 4.7 min on 16 vCPUs (AMD EPYC).", "r²SCAN single point with independent-particle optics (7 atoms, 75 k-points, 9,375-point k-mesh for the optics, 86 bands): 74 s on 16 vCPUs (Intel Xeon).", "r²SCAN single point with independent-particle optics (7 atoms, 64 k-points, 86 bands, k·p interpolation between the k-points): 29 s on 4 vCPUs (Intel Xeon).", "Together these used 1.8 vCPU-hours."]}}